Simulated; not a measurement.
{"formula": "Ag4MnTe4", "space_group": "I-42m", "property": "Bader charges", "method": {"name": "r²SCAN+rVV10, with Bader's analysis of the density", "program": "our DFT code", "known_error": "In our tests on over 100 crystals, our DFT code's and VASP's mean charges of an element differed by 0.01 e in the median, and by about 0.3 e at most, in perchlorates, where our DFT code's match a calculation with all the electrons."}, "notes": ["Sites are numbered by element in the order of the structure's list, and are given only where an element's atoms differ by 0.05 e or more.", "A Bader charge is not an oxidation state: in a salt it's usually smaller, and in an alloy it also counts how the atoms share the space.", "Our own script averages the atoms' charges, and gives any maximum of the density on a bond between two like atoms of a non-metal or metalloid to those atoms.", "Electrons between the atoms, as in an electride, count as an atom's unless the density has a maximum there.", "The values leave out spin–orbit coupling.", "The remaining notes are on the crystal's structure and ground state.", "r²SCAN+rVV10 can give a metal moments that are too large, or that the real one lacks, and can choose the wrong order."], "caution": "The crystal's structure or ground state is in some doubt; see the notes after the results.", "values": {"mean_charges_e": {"Ag": 0.1, "Mn": 0.95, "Te": -0.34}, "charges_of_unlike_sites_e": {"Ag1": 0.07, "Ag2": 0.13}, "mean_basin_volumes_Å3": {"Ag": 23.7, "Mn": 14.7, "Te": 36.4}}, "structure": {"cell": {"a": 6.289, "c": 12.904}, "sites": [["Ag", "4c", 0, 0.5, 0], ["Ag", "4e", 0, 0, 0.2416], ["Mn", "2a", 0, 0, 0], ["Te", "8i", 0.2543, 0.2543, 0.1244]], "relaxed_in": "r²SCAN+rVV10", "starting_structure": "a calculated one from the Alexandria database"}, "ground_state": {"method": "r²SCAN+rVV10", "program": "our DFT code", "energy_above_hull_meV_per_atom": 108, "magnetic_order": "antiferromagnetic", "kind_of_order_is_decided_in_this_method": false}, "notes_on_the_results": {"notes": ["The remaining notes are on the crystal's structure and ground state.", "The magnetic order is undecided, since the lowest states are too close to rank with confidence.", "In its magnetic order, a distortion strains the crystal by up to 0.3% and shifts atoms by up to 0.03 Å, which is averaged out in the structure that is given."]}, "run_times": {"this_property": ["Our DFT code, r²SCAN+rVV10 single point with Bader charges (18 atoms, 216 k-points, spin-polarised): 4.0 min on 16 vCPUs (AMD EPYC)."]}}